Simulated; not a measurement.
{"formula": "LaYBr6", "space_group": "C2/m", "property": "effective masses", "method": {"name": "r²SCAN+rVV10 without spin–orbit coupling or phonons, as the bare bands' conductivity masses, averaged over each edge's carriers at 300 K", "program": "The DFT code and BoltzTraP2 26.3.1", "known_error": "In our tests against HSE06 with spin–orbit coupling, r²SCAN's mean masses were 8% off for the electrons of 12 semiconductors and 13% off for the holes of nine, which were mostly too light."}, "notes": ["A carrier's mass is the harmonic mean over directions.", "The distance to the next band is the least at one k-point, among the states within 0.1 eV of the edge.", "Coordinates of k are in the reciprocal axes of the conventional cell.", "The remaining notes are on the crystal's structure and ground state.", "The gap of a halide in r²SCAN+rVV10 is typically 25 to 35% too narrow, by our tests."], "caution": "Some of these results are doubtful; see the notes after them.", "structure": {"cell": {"a": 7.118, "b": 11.678, "c": 7.094, "beta": 106.62}, "sites": [["La", "2a", 0, 0, 0], ["Y", "2d", 0, 0.5, 0.5], ["Br", "4i", 0.2484, 0, 0.7364], ["Br", "8j", 0.2327, 0.3343, 0.7423]], "relaxed_in": "r²SCAN+rVV10", "starting_structure": "a calculated one from the Alexandria database"}, "values": {"electron_mass_mₑ": 1.8, "electron_masses_by_direction_mₑ": {"along b": 1.2, "at 5° from [101]": 1.7, "at 5° from [10−1]": 5.0}, "electron_mass_within_layers_mₑ": 2.5, "electron_density_of_states_mass_mₑ": 1.8, "effective_density_of_conduction_states_at_300_K_per_cm3": 6.3e+19, "conduction_bottom_at": "zone-boundary point k = (0, 1, 0)", "distance_to_the_next_conduction_band_eV": 0.17, "hole_mass_mₑ": 2.9, "hole_masses_by_direction_mₑ": {"at 2° from [10−1]": 1.8, "along b": 4.1, "at 2° from [101]": 4.3}, "hole_mass_within_layers_mₑ": 2.5, "hole_density_of_states_mass_mₑ": 4.8, "effective_density_of_valence_states_at_300_K_per_cm3": 2.6e+20, "valence_top_at": "near k = (0.6, 0, −0.61)", "distance_to_the_next_valence_band_eV": 0.0}, "ground_state": {"method": "r²SCAN+rVV10", "program": "dft", "energy_above_hull_meV_per_atom": 81, "magnetic_order": "none"}, "notes_on_the_results": {"notes": ["HSE06 puts the valence top at Γ, so the holes' masses may differ from these.", "With spin–orbit coupling the valence top is at Γ, so the holes' masses may differ from these."]}, "run_times": {"this_property": ["r²SCAN+rVV10 single point with band energies, 6 runs (8 atoms, 32 k-points): from 9 s (bands at 60 k-points) to 15 s (bands at 320 k-points) on 16 vCPUs, summing to 66 s.", "r²SCAN+rVV10 single point with band energies (8 atoms, 32 k-points, bands at 1 k-point): 8 s on 4 vCPUs (Intel Xeon).", "BoltzTraP2, band interpolation and Boltzmann transport (8 atoms, 14 bands, 637 irreducible k-points): 28 s on 4 vCPUs (Intel Xeon).", "Together these used 20 vCPU-minutes."]}}